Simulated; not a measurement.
{"formula": "Fr2MnFe(CN)6", "space_group": "Fm-3m", "property": "band gap", "method": {"name": "HSE06, without phonons or spin–orbit coupling, but for the values that name the coupling", "program": "dft", "known_error": "In our tests on 44 magnetic insulators of 3d metals, HSE06 missed the measured gap, mostly an edge of absorption, by 0.7 eV on average, and was usually too wide."}, "notes": ["The least direct gap is taken within one spin.", "If this gap lies between the filled and the empty d levels of Fe, HSE06 may overstate it, since in pyrite it sets such levels over 1 eV farther apart than GW does (Zhang and Jiang, 2021, Front. Chem. 9, 747972).", "Excitations within a partly filled d shell can absorb light far below this gap.", "That is with the moments along c, and is only an estimate, since a magnet's band edges may be other states in the two methods.", "The remaining notes are on the crystal's structure and ground state.", "Nearly all the compounds of Fr from which the hull is built are copies of like elements' compounds, so a missing competing phase is likelier than usual.", "r²SCAN can choose the wrong magnetic order, or give one to a crystal that really has none."], "structure": {"cell": {"a": 10.509}, "sites": [["Fr", "8c", 0.25, 0.25, 0.25], ["Mn", "4a", 0, 0, 0], ["Fe", "4b", 0.5, 0.5, 0.5], ["C", "24e", 0.3212, 0, 0], ["N", "24e", 0.2099, 0, 0]], "relaxed_in": "r²SCAN", "starting_structure": "a guess, made by putting other elements into another crystal's structure, with its cell estimated from like compounds, by learned potentials and a fit to DFT's volumes"}, "values": {"band_gap_eV": 4.92, "gap_type": "between opposite spins", "valence_top_at": "L", "conduction_bottom_at": "Γ", "least_direct_gap_eV": 5.25, "least_direct_gap_at": "X", "band_gap_with_spin_orbit_eV": 4.9}, "ground_state": {"method": "r²SCAN", "program": "dft", "energy_above_hull_meV_per_atom": 0, "band_gap_eV": 2.99, "band_gap_with_spin_orbit_eV": 2.97, "magnetic_order": "ferromagnetic"}, "notes_on_the_results": {"notes": ["The valence top is in the majority spin, and the conduction bottom in the other.", "The gap with spin–orbit coupling is HSE06's, less the 0.02 eV that the coupling takes from the gap in r²SCAN on this structure.", "The remaining notes are on the crystal's structure and ground state.", "The spins lie 7.4 Å or more apart and hardly couple, so they would be paramagnetic at all but the lowest temperatures."]}, "run_times": {"this_property": ["HSE06 single point with band energies (16 atoms, 3×3×3 k-mesh, bands at 3 k-points, spin-polarised): 26 s on 32 vCPUs (Intel Xeon)."]}}